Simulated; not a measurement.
{"formula": "ScZrCu", "space_group": "C2/m", "property": "plasma frequency and Fermi velocity", "method": {"name": "r²SCAN", "program": "The DFT code and BoltzTraP2 26.3.1", "known_error": "In our tests on 28 metals, its plasma frequencies missed the measured ones by 13% in the median and were mostly too high, most of all in the magnets Fe and FeSn, at 1.7 and 2.6 times the measured."}, "notes": ["BoltzTraP2 interpolated the bands from 1352 irreducible k-points. The sums over the Fermi surface are at 300 K, without spin–orbit coupling. The plasma frequency is Drude's, unscreened. All electrons are taken to have one mean free path λ, which isn't calculated. Correlations that make electrons heavier are left out.", "These are the figures of the magnetic order that is given, and can change much with that order."], "caution": "The crystal's structure or ground state is in some doubt; see the notes after the results.", "structure": {"cell": {"a": 11.735, "b": 3.192, "c": 6.403, "beta": 104.43}, "sites": [["Sc", "4i", 0.1406, 0, 0.0707], ["Zr", "4i", 0.1603, 0, 0.5869], ["Cu", "4i", 0.4922, 0, 0.7214]], "relaxed_in": "r²SCAN", "starting_structure": "a calculated one from the Alexandria database"}, "values": {"plasma_frequency_eV": 3.09, "rms_fermi_velocity_1e5_m_per_s": 2.96, "resistivity_times_mean_free_path_1e-16_ohm_m2": 16.7, "lowest_plasma_frequency_eV": 2.44, "highest_plasma_frequency_eV": 3.42, "resistivity_times_mean_free_path_along_best_axis_1e-16_ohm_m2": 14.4, "resistivity_times_mean_free_path_along_worst_axis_1e-16_ohm_m2": 24.2, "spin_polarisation_of_current_percent": 2}, "ground_state": {"method": "r²SCAN", "program": "dft", "energy_above_hull_meV_per_atom": 61, "magnetic_order": "ferromagnetic", "kind_of_order_is_decided_in_this_method": false}, "notes_on_the_results": {"notes": ["The plasma frequency is 3.42 eV along c, 3.30 along b and 2.44 normal to the bc plane, with a root mean square of 3.09.", "The resistivity times λ is 14.4 × 10⁻¹⁶ Ω m² along c, 14.6 along b and 24.2 normal to the bc plane, with a harmonic mean of 16.7.", "The mean plasma frequency is 2.21 eV for the majority spin and 2.16 eV for the minority spin, which add in squares. In these sums the two spins have 0.41 and 0.40 states per eV and atom, with root-mean-square velocities of 2.97 and 2.94 × 10⁵ m/s. With one relaxation time, the current's spin polarisation is 2%, in favour of the majority spin.", "The remaining notes are on the crystal's structure and ground state.", "The magnetic order is undecided, since a rougher run with opposed spins, which are slight within the atomic spheres, ended near or below parallel spins and wasn't followed up. DFT often gives a metal weak moments that the real one lacks, so this one's may not be real."]}, "run_times": {"this_property": ["r²SCAN single point with band energies, 6 runs (6 atoms, 960 k-points, spin-polarised): from 17 s (bands at 181 k-points) to 34 s (bands at 320 k-points) on 16 vCPUs, summing to 2.1 min.", "BoltzTraP2, band interpolation and Boltzmann transport, 3 runs (6 atoms): from 4 s (10 bands, 181 irreducible k-points) to 11 s (10 bands, 1,352 irreducible k-points) on 4 vCPUs (AMD EPYC), summing to 20 s.", "Together these used 36 vCPU-minutes."]}}